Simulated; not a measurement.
{"formula": "ZnGa4As4S", "space_group": "R3m", "property": "point defect", "of": {"defect": "Ga vacancy", "site": ["Ga", "3a", 0, 0, 0.3978]}, "method": {"name": "HSE06 supercell at one k-point, with the atoms held where r²SCAN left them after a search in PBEsol, and corrected for its size", "program": "VASP 6.6.1, with our DFT code for the band gap and the permittivities, and pydefect 0.10.1 for the correction", "known_error": "This sort of defect wasn't checked systematically, but donors' levels deeper than 0.1 eV were 0.3 eV from measured ones on average, and anion vacancies' 0.5 eV; it binds localised holes less deeply than our study in r²SCAN, by up to 2 eV in the widest gaps."}, "notes": ["At a charge of −1 or above, the vacancy's holes can bond the anions around it in many ways. So further starting structures brought those anions together, or moved one towards the empty site. The most promising new structures, if any, were also relaxed in r²SCAN, and count where it finds them clearly lower. A still lower one isn't ruled out."], "caution": "Some of these results are doubtful; see the notes after them.", "structure": {"cell": {"a": 3.977, "c": 48.6}, "sites": [["Zn", "3a", 0, 0, 0], ["Ga", "3a", 0, 0, 0.1994], ["Ga", "3a", 0, 0, 0.3978], ["Ga", "3a", 0, 0, 0.6003], ["Ga", "3a", 0, 0, 0.7985], ["As", "3a", 0, 0, 0.1486], ["As", "3a", 0, 0, 0.5496], ["As", "3a", 0, 0, 0.7477], ["As", "3a", 0, 0, 0.9505], ["S", "3a", 0, 0, 0.3501]], "relaxed_in": "r²SCAN", "starting_structure": "a calculated one, made by putting other elements into a structure from the Materials Project or the Crystallography Open Database and relaxing it with the learned potential PET-OMat"}, "values": {"host_band_gap_eV": 1.42, "stable_charges": [0, -1, -2, -3], "transition_levels": [{"charges": "0/-1", "above_valence_band_eV": null, "below_conduction_band_eV": null}, {"charges": "-1/-2", "above_valence_band_eV": null, "below_conduction_band_eV": null}, {"charges": "-2/-3", "above_valence_band_eV": null, "below_conduction_band_eV": null}]}, "ground_state": {"method": "r²SCAN", "program": "our DFT code", "energy_above_hull_meV_per_atom": 22, "magnetic_order": "none"}, "notes_on_the_results": {"notes": ["Charges from +1 to −3 were calculated, in a supercell of 70 atoms whose images lie 10.5 Å apart. There, at one mean-value k-point, away from Γ, VASP relaxed 23 defect structures with PBEsol, and then, with r²SCAN, the best at each charge that the defect held. A relaxation stops, often at its first step in the second functional, once it is predicted to gain under 4 meV more in the first or 8 meV in the second, and that gain is counted. One that runs out of steps may have up to 50 meV left. The size correction (after Kumagai and Oba) uses a static permittivity of 12.3 to 12.8 by axis. Of three sites it is on the one that is lowest at a charge of −3, by 0.74 and 1.41 eV in PBEsol. Its other charges were started only there, and on another site its levels may differ. Of the four sites that Ga has, only three were calculated.", "VASP then ran HSE06 on four of the defect's structures and on the perfect cell, with the atoms held. Those are the states that were stable in r²SCAN or might become so. The valence-band top is the perfect cell's highest level, moved by r²SCAN's step from its k-point to the true top, and the gap of 1.4 eV is HSE06's by our DFT code.", "A carrier is widely spread in the hybrid. In so small a cell its exchange with itself and the size correction then make its level too deep, so that isn't settled. In our tests such acceptors came out 0.15 to 0.35 eV deeper than measured.", "A hybrid can put a charge's structures and spins in another order than r²SCAN does, and tends to favour bonds between anions. So any other one that r²SCAN had relaxed was to be repeated too, if by r²SCAN's differences of energy it would come within 0.2 eV of being stable in HSE06, within 0.5 eV at a charge that HSE06 hadn't yet run, or within 0.8 eV where it has more such bonds than r²SCAN's choice. That added one run, at a charge of +1, but that changes none of the stable states.", "As the Fermi level rises through the gap, the defect's charge goes from 0 to −1, then −2, then −3. (0/−1) is shallow: no deeper state of its hole was found, and a hydrogen-like model with a calculated band mass of 0.43 free-electron masses binds it by roughly 0.037 eV. No positive state was found to be stable in the gap.", "At a charge of −3, its nearest S (at first 2.32 Å away) moves by under 0.05 Å on average, and its 3 nearest As (at first 2.43 Å away) move about 0.3 Å inwards. At a charge of −2, with one unpaired electron and 49% of the atoms' spin on two As, its nearest S (at first 2.32 Å away) moves about 0.05 Å inwards, and its 3 nearest As (at first 2.43 Å away) move about 0.25 Å inwards. At a charge of −1, its nearest S (at first 2.32 Å away) moves about 0.05 Å inwards, and its 3 nearest As (at first 2.43 Å away) move about 0.25 Å inwards.", "At a charge of −1 a carrier has a wide orbital, which in so small a cell gains up to 0.08 eV too much by exchange with itself, so it may be bound that much less.", "Separate calculations, on this crystal or similar ones, suggest that, at a charge of 0, −1, −2 or −3, the vacancy may have a lower structure than this search found, in which an atom of another element has left its own site for the empty one. So the values that this is estimated to change most aren't given, and others may be off by some tenths of an eV. The other values and notes are for the structures that were found, which may persist behind a barrier that wasn't calculated.", "The remaining notes are on the crystal's structure and ground state.", "At its size, the gap in r²SCAN is typically 20 to 40% too narrow, by our tests, and can be under half the real one."]}, "run_times": {"this_property": ["Our DFT code, r²SCAN single point (10 atoms, 49 k-points): 7 s on 4 vCPUs (Intel Xeon 6975P-C).", "Our DFT code, HSE06 single point with band energies (10 atoms, 100 k-points, bands at 2 k-points): 1.9 min on 16 vCPUs (AMD EPYC).", "Our DFT code, r²SCAN single point with band energies (10 atoms, 100 k-points, bands at 4 k-points): 11 s on 4 vCPUs (AMD EPYC).", "Our DFT code, r²SCAN DFPT Γ-point phonons, permittivity and Born charges with their ground state (10 atoms, 121 k-points, 484-point k-mesh for the density and further k-points of its own for the field's response): 3.0 min on 16 vCPUs (AMD EPYC).", "pydefect, finite-size charge corrections, 34 runs: 2 to 6 s each on 4 vCPUs, summing to 82 s.", "Its runs, timed or not, include those on the perfect crystal, and the semilocal search for the defect's structures."]}}